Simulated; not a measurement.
{"series": "Crystals of M(C5H5)2 (C5H5 is c1cc[cH-]c1)", "what_changes": "the metal M, or the crystal's form", "about": "These values are gathered from the members' own records, and the series may have further members that aren't given here. A pair of members is compared in the methods that have both. The methods disagree on it if two put it in opposite orders, each by more than any stated margin, and it's otherwise too close to tell if one is within that margin. Signs are counted likewise. A percentage is null where the mean size is within the margin. Agreement between methods doesn't show that they're right.", "quantities": [{"quantity": "the static energy of sublimation, in kJ/mol", "methods_and_checks": ["Plane-wave PAW DFT in VASP 6.6.1, at 520 eV, without spin–orbit coupling. rev-vdW-DF2 relaxed the crystal, with its cell and in its starting symmetry unless a mode at Γ proved clearly unstable, and the free molecule. r²SCAN-D4, r²SCAN+rVV10 and, in all but the dearest crystals, PBE0-D4 are single points on those structures. The compound is taken to stay this crystal and to evaporate whole: melting, other crystal forms, the loss of a ligand and decomposition weren't calculated, so a value doesn't show that it can be sublimed. In a check against measurements, rev-vdW-DF2 met our marks for enthalpies and temperatures, but missed our mark for changes between like compounds. They're mostly halides, carbonyls, cyclopentadienyls and β-diketonates, with no amide or alkoxide. Some vibrations, single points and gases' shapes were redone after its first scores. On 69 measured crystals the enthalpy's mean error was 13% in rev-vdW-DF2, 13% in r²SCAN-D4, 19% in r²SCAN+rVV10 and 11% in PBE0-D4, with biases of +8%, +3%, +17% and +3%. Part of that is the measurements', as two of one compound differ by 13% on average, in the 39 that have several. In rev-vdW-DF2 the change between 92 like pairs was off by 14 kJ/mol (81% of its mean size), with the right sign in 40 of the 53 changes of 10 kJ/mol or more. On 29, the kelvins at which a measured pressure is reached were off by 8%, 12%, 8% and 12%, in that order of methods, and the pressures by a mean 1.0, 1.6, 1.0 and 1.7 powers of ten. For the 16 metal-organics, hypothetical packings included, log10 of the calculated pressure over the measured one averaged +1.2, +1.9, +0.1 and +2.4, and 9 M(acac)3's entropies of sublimation were 12 to 20% too high, which r²SCAN+rVV10's high enthalpies offset. Hypothetical packings were off by 24% in 25 enthalpies and 15% in 6 temperatures, in rev-vdW-DF2. The worst temperature, ZrBr4's, was off by -44%."], "members": [{"member": "Mg(C5H5)2 in P2_1/c, hypothetical, packed as its analogue in COD 2101932", "note": "Free Mg(C5H5)2 has 1 mode under 15 cm⁻¹ in size. Unless it's only a group's turning, such a mode swings too far in the harmonic model, and each may overstate the pressure two to four times.", "rev-vdW-DF2": 83.3, "r²SCAN-D4": 74.9, "r²SCAN+rVV10": 85.9, "PBE0-D4": 72.1}, {"member": "V(C5H5)2 in P2_1/c, COD 2101468", "note": "Free V(C5H5)2 has 1 mode under 15 cm⁻¹ in size. Unless it's only a group's turning, such a mode swings too far in the harmonic model, and each may overstate the pressure two to four times.", "rev-vdW-DF2": 83.9, "r²SCAN-D4": 76.0, "r²SCAN+rVV10": 88.5, "PBE0-D4": 74.3}, {"member": "Fe(C5H5)2 in P2_1/c, COD 2101932", "rev-vdW-DF2": 77.9, "r²SCAN-D4": 70.2, "r²SCAN+rVV10": 81.7, "PBE0-D4": 70.8}, {"member": "Ni(C5H5)2 in P2_1/c, COD 7033933", "note": "Free Ni(C5H5)2 has 1 mode under 15 cm⁻¹ in size. Unless it's only a group's turning, such a mode swings too far in the harmonic model, and each may overstate the pressure two to four times.", "rev-vdW-DF2": 83.8, "r²SCAN-D4": 76.4, "r²SCAN+rVV10": 87.4, "PBE0-D4": 74.9}, {"member": "Co(C5H5)2 in P2_1/c, hypothetical, packed as its analogue in COD 2101932", "note": "One k-point may be too few for the crystal's vibrations (its gap is 0.3 eV, and their cell has forces of up to 0.03 eV/Å), so the entropy and its lowest modes are less sure.", "rev-vdW-DF2": 83.1, "r²SCAN-D4": 75.4, "r²SCAN+rVV10": 87.1, "PBE0-D4": 74.1}, {"member": "Ru(C5H5)2 in Pnma, COD 7201823", "rev-vdW-DF2": 89.8, "r²SCAN-D4": 84.0, "r²SCAN+rVV10": 96.9, "PBE0-D4": 82.0}, {"member": "Os(C5H5)2 in Pnma, hypothetical, packed as its analogue in COD 7201823", "rev-vdW-DF2": 94.3, "r²SCAN-D4": 88.1, "r²SCAN+rVV10": 100.7, "PBE0-D4": 88.4}], "agreement": {"margin": 2.0, "all methods": {"on_each_member's_sign": {"agree": 7, "disagree": 0}, "on_each_pair's_order": {"agree": 14, "disagree": 0, "too_close_to_tell": 7}}, "r²SCAN-D4 against rev-vdW-DF2": {"on_each_member's_sign": {"agree": 7, "disagree": 0}, "on_each_pair's_order": {"agree": 15, "disagree": 0, "too_close_to_tell": 6}, "mean_difference": -7.3, "mean_absolute_difference_as_percent_of_the_mean_size": 8.6, "mean_absolute_difference_in_changes_between_members_as_percent_of_their_mean_size": 18.2}, "r²SCAN+rVV10 against rev-vdW-DF2": {"on_each_member's_sign": {"agree": 7, "disagree": 0}, "on_each_pair's_order": {"agree": 15, "disagree": 0, "too_close_to_tell": 6}, "mean_difference": 4.59, "mean_absolute_difference_as_percent_of_the_mean_size": 5.4, "mean_absolute_difference_in_changes_between_members_as_percent_of_their_mean_size": 31.5}, "PBE0-D4 against rev-vdW-DF2": {"on_each_member's_sign": {"agree": 7, "disagree": 0}, "on_each_pair's_order": {"agree": 14, "disagree": 0, "too_close_to_tell": 7}, "mean_difference": -8.5, "mean_absolute_difference_as_percent_of_the_mean_size": 10.0, "mean_absolute_difference_in_changes_between_members_as_percent_of_their_mean_size": 35.0}}}, {"quantity": "the temperature at which the crystal's vapour pressure is 133 Pa, in K", "methods_and_checks": ["Plane-wave PAW DFT in VASP 6.6.1, at 520 eV, without spin–orbit coupling. rev-vdW-DF2 relaxed the crystal, with its cell and in its starting symmetry unless a mode at Γ proved clearly unstable, and the free molecule. r²SCAN-D4, r²SCAN+rVV10 and, in all but the dearest crystals, PBE0-D4 are single points on those structures. The compound is taken to stay this crystal and to evaporate whole: melting, other crystal forms, the loss of a ligand and decomposition weren't calculated, so a value doesn't show that it can be sublimed. Every method shares rev-vdW-DF2's harmonic vibrations. The crystal has no thermal expansion or disorder, which overstates the entropy of sublimation and the pressure. The gas is ideal, with one conformer and any mirror image. Above its melting point the real pressure is the liquid's, which is lower. In a check against measurements, rev-vdW-DF2 met our marks for enthalpies and temperatures, but missed our mark for changes between like compounds. They're mostly halides, carbonyls, cyclopentadienyls and β-diketonates, with no amide or alkoxide. Some vibrations, single points and gases' shapes were redone after its first scores. On 69 measured crystals the enthalpy's mean error was 13% in rev-vdW-DF2, 13% in r²SCAN-D4, 19% in r²SCAN+rVV10 and 11% in PBE0-D4, with biases of +8%, +3%, +17% and +3%. Part of that is the measurements', as two of one compound differ by 13% on average, in the 39 that have several. In rev-vdW-DF2 the change between 92 like pairs was off by 14 kJ/mol (81% of its mean size), with the right sign in 40 of the 53 changes of 10 kJ/mol or more. On 29, the kelvins at which a measured pressure is reached were off by 8%, 12%, 8% and 12%, in that order of methods, and the pressures by a mean 1.0, 1.6, 1.0 and 1.7 powers of ten. For the 16 metal-organics, hypothetical packings included, log10 of the calculated pressure over the measured one averaged +1.2, +1.9, +0.1 and +2.4, and 9 M(acac)3's entropies of sublimation were 12 to 20% too high, which r²SCAN+rVV10's high enthalpies offset. Hypothetical packings were off by 24% in 25 enthalpies and 15% in 6 temperatures, in rev-vdW-DF2. The worst temperature, ZrBr4's, was off by -44%."], "members": [{"member": "Mg(C5H5)2 in P2_1/c, hypothetical, packed as its analogue in COD 2101932", "note": "Free Mg(C5H5)2 has 1 mode under 15 cm⁻¹ in size. Unless it's only a group's turning, such a mode swings too far in the harmonic model, and each may overstate the pressure two to four times.", "rev-vdW-DF2": 333.0, "r²SCAN-D4": 296.0, "r²SCAN+rVV10": 344.0, "PBE0-D4": 284.0}, {"member": "V(C5H5)2 in P2_1/c, COD 2101468", "note": "Free V(C5H5)2 has 1 mode under 15 cm⁻¹ in size. Unless it's only a group's turning, such a mode swings too far in the harmonic model, and each may overstate the pressure two to four times.", "rev-vdW-DF2": 333.0, "r²SCAN-D4": 300.0, "r²SCAN+rVV10": 353.0, "PBE0-D4": 293.0}, {"member": "Fe(C5H5)2 in P2_1/c, COD 2101932", "rev-vdW-DF2": 323.0, "r²SCAN-D4": 289.0, "r²SCAN+rVV10": 339.0, "PBE0-D4": 291.0}, {"member": "Ni(C5H5)2 in P2_1/c, COD 7033933", "note": "Free Ni(C5H5)2 has 1 mode under 15 cm⁻¹ in size. Unless it's only a group's turning, such a mode swings too far in the harmonic model, and each may overstate the pressure two to four times.", "rev-vdW-DF2": 330.0, "r²SCAN-D4": 299.0, "r²SCAN+rVV10": 346.0, "PBE0-D4": 293.0}, {"member": "Co(C5H5)2 in P2_1/c, hypothetical, packed as its analogue in COD 2101932", "note": "One k-point may be too few for the crystal's vibrations (its gap is 0.3 eV, and their cell has forces of up to 0.03 eV/Å), so the entropy and its lowest modes are less sure.", "rev-vdW-DF2": 327.0, "r²SCAN-D4": 294.0, "r²SCAN+rVV10": 344.0, "PBE0-D4": 289.0}, {"member": "Ru(C5H5)2 in Pnma, COD 7201823", "rev-vdW-DF2": 354.0, "r²SCAN-D4": 329.0, "r²SCAN+rVV10": 385.0, "PBE0-D4": 321.0}, {"member": "Os(C5H5)2 in Pnma, hypothetical, packed as its analogue in COD 7201823", "rev-vdW-DF2": 371.0, "r²SCAN-D4": 345.0, "r²SCAN+rVV10": 398.0, "PBE0-D4": 346.0}], "agreement": {"margin": 5.0, "all methods": {"on_each_member's_sign": {"agree": 7, "disagree": 0}, "on_each_pair's_order": {"agree": 11, "disagree": 1, "too_close_to_tell": 9}}, "r²SCAN-D4 against rev-vdW-DF2": {"on_each_member's_sign": {"agree": 7, "disagree": 0}, "on_each_pair's_order": {"agree": 15, "disagree": 0, "too_close_to_tell": 6}, "mean_difference": -31.3, "mean_absolute_difference_as_percent_of_the_mean_size": 9.2, "mean_absolute_difference_in_changes_between_members_as_percent_of_their_mean_size": 26.9}, "r²SCAN+rVV10 against rev-vdW-DF2": {"on_each_member's_sign": {"agree": 7, "disagree": 0}, "on_each_pair's_order": {"agree": 14, "disagree": 0, "too_close_to_tell": 7}, "mean_difference": 19.7, "mean_absolute_difference_as_percent_of_the_mean_size": 5.8, "mean_absolute_difference_in_changes_between_members_as_percent_of_their_mean_size": 42.8}, "PBE0-D4 against rev-vdW-DF2": {"on_each_member's_sign": {"agree": 7, "disagree": 0}, "on_each_pair's_order": {"agree": 11, "disagree": 1, "too_close_to_tell": 9}, "mean_difference": -36.3, "mean_absolute_difference_as_percent_of_the_mean_size": 10.7, "mean_absolute_difference_in_changes_between_members_as_percent_of_their_mean_size": 46.3}}}]}